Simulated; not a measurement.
{"formula": "YInTe3", "space_group": "Ama2", "property": "piezoelectric response", "method": {"name": "r²SCAN+rVV10, from the Berry phases and stresses of strained cells, the Born charges and the vibrations at Γ, at 0 K, with the response to a field in r²SCAN", "program": "dft", "known_error": "In our tests of r²SCAN on three crystals like wurtzite, d₃₃ was 2 to 20% from the measured one, and a soft crystal's coefficients, or those whose electrons' and atoms' parts largely cancel, can be much further off."}, "notes": ["The coefficients are the independent ones of one domain, in Voigt's notation, with x along a and y in the plane of a and b. e is for a held strain, and d for a free crystal. Both change sign in the inverted crystal.", "The values leave out spin–orbit coupling.", "The remaining notes are on the crystal's structure and ground state.", "Without spin–orbit coupling, a narrow gap in r²SCAN+rVV10 of a compound of Sb, Te, Hg or Tl can be too wide as well as too narrow.", "With spin–orbit coupling a gap in r²SCAN+rVV10 is usually too narrow, so it needn't be nearer the real one than the gap without."], "caution": "Some of these results are doubtful; see the notes after them.", "structure": {"cell": {"a": 4.418, "b": 23.582, "c": 7.241}, "sites": [["Y", "4b", 0.25, 0.1684, 0], ["In", "4b", 0.25, 0.3759, 0.0702], ["Te", "4b", 0.25, 0.0679, 0.7297], ["Te", "4b", 0.25, 0.2709, 0.2661], ["Te", "4b", 0.25, 0.3966, 0.6966]], "relaxed_in": "r²SCAN+rVV10", "starting_structure": "a calculated one from the Alexandria database"}, "values": {"largest_longitudinal_e_C_per_m2": null, "largest_longitudinal_d_pC_per_N": null, "largest_shear_d_pC_per_N": null, "size_of_hydrostatic_d_pC_per_N": null, "largest_longitudinal_g_mV_m_per_N": null, "largest_thickness_coupling_k2_percent": null, "largest_shear_thickness_coupling_k2_percent": null, "largest_clamped_film_e31f_C_per_m2": null, "largest_harvesting_figure_GPa": null, "e_C_per_m2": null, "d_pC_per_N": null}, "ground_state": {"method": "r²SCAN+rVV10", "program": "dft", "energy_above_hull_meV_per_atom": 41, "magnetic_order": "none"}, "notes_on_the_results": {"notes": ["No reliable coefficients were found. With the atoms free, the lowest eigenvalue of the elastic constants, which counts a shear's constant twice, is −12.2 GPa, and still −4.8 GPa with the vibrations and strains stiffened by their likely error, so in this method the structure is mechanically unstable. The lowest eigenvalue belongs to the strain ε₄, with x along a and y in the plane of a and b. What the strained cells gave in r²SCAN+rVV10 follows. Those numbers are for a cell that is held in this shape, and don't count as results. Elastic constants, with the atoms free and no field: C₁₁ = 55.1, C₁₂ = 10.2, C₁₃ = 15.2, C₂₂ = 18.6, C₂₃ = 4.2, C₃₃ = 53.2, C₄₄ = −6.1, C₅₅ = 16.0 and C₆₆ = 11.7 GPa. Piezoelectric stress coefficients, with x along a and y in the plane of a and b: e₁₅ = 0.08, e₂₄ = 0.05, e₃₁ = 0.17, e₃₂ = 0.04 and e₃₃ = 0.08 C/m²."]}, "run_times": {"this_property": ["r²SCAN+rVV10 finite-difference Γ-point phonons with their ground state (10 atoms, 60 k-points): 3.9 min on 16 vCPUs (Intel Xeon).", "r²SCAN DFPT permittivity and Born charges with their ground state (10 atoms, 60 k-points, further k-points of its own for the field's response): 7.8 min on 4 vCPUs (Intel Xeon Platinum 8488C).", "r²SCAN+rVV10 single point with Berry-phase polarisation, 7 runs (10 atoms, 200 k-points): 20 to 47 s each on 16 vCPUs (Intel Xeon), summing to 3.4 min.", "Together these used 2.5 vCPU-hours."]}}